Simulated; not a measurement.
{"formula": "BiOBr", "space_group": "P4/nmm", "property": "band gap", "method": {"name": "HSE06, without phonons or spin–orbit coupling, but for the values that name the coupling", "program": "dft", "known_error": "In our tests on 56 compounds of Tl, Pb or Bi, HSE06 without spin–orbit coupling missed the measured gap by 0.5 eV on average, and was usually too wide."}, "notes": ["HSE06's band edges were sought on its k-mesh, at points where the ground state's bands lie at or near their edges, and where its own levels pointed to a narrower gap. So a place that symmetry doesn't fix is usually taken from those bands, and is only rough.", "The change that spin–orbit coupling makes to the gap is from HSE06 made self-consistent with it.", "In our tests on 16 gaps under 4 eV, HSE06 with the coupling was 0.2 eV narrower than measured on average, and it can be 1 eV narrower in an ionic crystal.", "Coordinates of k are in the reciprocal axes of the conventional cell."], "structure": {"origin_choice": 2, "cell": {"a": 3.919, "c": 8.161}, "sites": [["Bi", "2c", 0.25, 0.25, 0.1525], ["O", "2a", 0.75, 0.25, 0], ["Br", "2c", 0.25, 0.25, 0.6576]], "relaxed_in": "r²SCAN+rVV10", "starting_structure": "a measured one from the Crystallography Open Database"}, "values": {"band_gap_eV": 3.04, "gap_type": "indirect", "valence_top_at": "near k = (0.4, 0, 0.5)", "conduction_bottom_at": "Z", "least_direct_gap_eV": 3.3, "least_direct_gap_at": "Z", "band_gap_with_spin_orbit_eV": 2.69, "least_direct_gap_with_spin_orbit_eV": 2.88}, "measured": ["The measured band gap is 2.92 eV, at an unstated temperature, taken here to be of the form with space group P4/nmm (quoted by Shi et al., Physical Review B, 2016).", "The measured optical gap is 2.83 eV, from a Tauc plot for an indirect gap, at an unstated temperature, by diffuse reflectance, on nanoparticles of about 221 nm, taken here to be of the form with space group P4/nmm (Sabuj et al., 2026).", "A measured gap includes the effects of vibrations and of spin–orbit coupling, which usually narrow it, and an optical one is lower again by the exciton's binding. Where the gap is indirect, a value that isn't said to be direct or indirect may be the lowest direct gap.", "A measured optical gap includes the effect of vibrations, which usually narrow it, by as much as 1 eV in the widest gaps. The exciton's binding lowers it too, and only some calculations include that. It can lie above a calculated one where the gap is indirect or forbidden, or where it is read from a Tauc plot, which depends on the kind of transition that is assumed.", "Measured: band gap 2.92 eV (experimental value quoted from Springer Materials).", "Measured: band gap 2.64 eV (PbFCl type).", "Measured: band gap 2.64 eV (matlockite, indirect).", "Measured: smallest direct gap 3.0 eV (293 K, optical absorption)."], "ground_state": {"method": "r²SCAN+rVV10", "program": "dft", "energy_above_hull_meV_per_atom": 0, "band_gap_eV": 2.51, "band_gap_with_spin_orbit_eV": 2.17, "magnetic_order": "none"}, "run_times": {"this_property": ["HSE06 single point with band energies, 2 runs (6 atoms, bands at 2 k-points): 7 s (36 k-points) and 8 s (64 k-points) on 16 vCPUs (AMD EPYC).", "HSE06+SOC single point with band energies (6 atoms, 36 k-points, bands at 2 k-points): 28 s on 16 vCPUs (AMD EPYC).", "Together these used 11 vCPU-minutes."]}}